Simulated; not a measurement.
{"formula": "Cs2RbCdF6", "space_group": "Fm-3m", "property": "magnetic ground state among collinear orders", "method": {"name": "r²SCAN", "program": "dft", "known_error": "On oxides and halides that come out as metals without a U in our tests, it told rightly whether a magnet has a net moment or is an antiferromagnet in 25 of 44, and gave moments to 32 of 38 that have no magnetic order. Its competing phases and elements may have used any of our builds. Put on one zero, their energies agreed within 0.13 meV per atom in nine of ten, but about one magnetic run in fifty ended in another state."}, "notes": ["The moments are spins alone, and a site's is that within a sphere whose radius is about 0.4 of its atom's shortest bond.", "Without a U, r²SCAN can turn an insulating oxide or halide with moments into a metal.", "r²SCAN can give a metal moments that are too large, or that the real one lacks, and can choose the wrong order."], "caution": "Some of these results are doubtful; see the notes after them.", "values": {"magnetic_order": "ferromagnetic", "kind_of_order_is_decided_in_this_method": false, "net_moment_μB_per_formula_unit": 1.0, "magnetisation_T": 0.055, "site_moments_μB": {"Cd": 0.2, "F": 0.13}, "spin_polarisation_at_fermi_level_percent": -100, "whole_band_gap_of_the_insulating_spin_eV": 6.34, "list_of_orders": [{"order": "parallel spins", "energy_meV_per_magnetic_atom": 0}, {"order": "spins opposed in 2/3 of the Cd–Cd pairs at 6.70 Å", "energy_meV_per_magnetic_atom": 0.4}, {"order": "spins opposed in 1/4 of the Cd–Cd pairs at 6.70 Å", "energy_meV_per_magnetic_atom": 13.4}, {"order": "spins opposed in half of the Cd–Cd pairs at 6.70 Å", "energy_meV_per_magnetic_atom": 53}]}, "structure": {"cell": {"a": 9.477}, "sites": [["Cs", "8c", 0.25, 0.25, 0.25], ["Rb", "4a", 0, 0, 0], ["Cd", "4b", 0.5, 0.5, 0.5], ["F", "24e", 0.2754, 0, 0]], "relaxed_in": "r²SCAN", "starting_structure": "a calculated one from the Alexandria database"}, "ground_state": {"method": "r²SCAN", "program": "dft", "energy_above_hull_meV_per_atom": 20}, "notes_on_the_results": {"notes": ["By their coarse meshes of k-points, the list's energies can be several meV off.", "The polarisation is averaged over about 0.1 eV, and is negative since it favours the minority spin.", "The magnetic order is undecided, since the lowest states are too close to rank with confidence. One of them has opposed spins and no net moment, and the values are for another.", "This is the lowest state found from nine collinear starts. The list's distances and energies, per Cd, are from rougher runs with fewer k-points, on the structure relaxed from parallel spins. With the full k-points, and relaxed only where that promised a gain, the best other state lies 0.3 meV per Cd higher. The list leaves out the state without moments, which lies at +122.", "The Cd ions lie on a symmetry axis and, by a rough count from the net moment, may have their d level partly filled. Uniform strains that split it led to no clearly lower state, but no run started from a Jahn–Teller distortion that alternates from ion to ion. So r²SCAN could have missed a gap that needs such a distortion, or an order of the orbitals or charges.", "It is a half-metal, with its gap in the majority spin."]}}